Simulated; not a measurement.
{"reaction": "AlMe2Cl → AlMe2 + Cl", "what": "Loss of Cl from chlorodimethylaluminium (DMAC) as a radical, in the gas", "ligands": {"Me": "methyl"}, "about": "Each species is calculated as one uncharged molecule in vacuum, in its lowest form found, whatever its form in a real solid, liquid or vapour. Molecules are chosen to fill series, and some have never been made.", "series": ["Loss of Cl from MMe2Cl as a radical, in the gas", "Loss of X from AlMe2X as a radical, in the gas", "Loss of Cl from AlClZ2 as a radical, in the gas", "Loss of Cl from AlClₙMe₃₋ₙ as a radical, in the gas"], "method": {"program": "Our DFT code, in Gaussian basis sets, with all electrons and scalar relativity (X2C).", "structures": "Shapes, conformers and spins were searched with the learned potential OrbMol-v2. The lowest few of each spin were then relaxed in PBE0-D3(BJ), which also gave the harmonic vibrations. That used x2c-TZVPPall on C and H, and the energies' basis on other atoms.", "energies": "Single points on those structures, each with a search for lower electronic states, in x2c-TZVPPall (quadruple zeta from K on) with added diffuse functions, and with no counterpoise correction. Open shells are unrestricted, and so is a singlet where that lowers it. Each species has the spin that is lowest in ωB97M-V, which is the main method. ωB97M(2) is a double hybrid.", "CCSD(T)": "On restricted Hartree–Fock orbitals, in x2c-TZVPPall, plus MP2's change on going to x2c-QZVPPall with added diffuse functions. Hf to Hg instead have cc-pwCVTZ-PP and cc-pwCVQZ-PP, with core potentials. The valence is correlated, with any shells just under it, and the rest is frozen. It isn't extrapolated to a complete basis.", "ωB97M-V in PySCF": "A repeat in a second code, PySCF, on the same structures, in def2-TZVPPD, which has core potentials beyond Kr and otherwise no relativity.", "thermal_terms": "An ideal gas at 1 bar, of rigid rotors with PBE0-D3(BJ)'s unscaled harmonic vibrations. The entropy of modes under about 100 cm⁻¹ is damped by Grimme's formula. Only one conformer counts, so entropies and free energies of floppy molecules are rough. All the methods share these terms, and the spin–orbit shift.", "charges_and_bond_orders": "Intrinsic charges and spin populations come from our DFT code's own form of intrinsic atomic orbitals, and bond orders are Wiberg–Mayer indices in similar orbitals.", "spin_orbit_coupling": "Only degenerate radicals' first-order lowering is counted, from their PBE0 orbitals, or for a free atom from our DFT code's built-in PBE atom."}, "check_against_measurements": "This reaction counts as unchecked, as the check had too few cases like it. On 36 measured main-group bond enthalpies (nearly all to H, halogens or alkyls, and none of them to Ga or In), ωB97M-V is off by a mean of 10 kJ/mol (3.1%), and passes the marks that were set beforehand.", "check_of_the_search": "Of 139 random reactions that were searched again, with 2.5 times the effort and other random starts, 0 of 263 species and 2 of 32 saddles came out over 4 kJ/mol lower. The largest fall in a barrier was 41 kJ/mol (13%). The reaction enthalpies moved by a mean of 0.1 kJ/mol (0.04%). That leaves out 1 whose repeat hadn't ended.", "products_less_reactants": {"enthalpy_at_298_K_kJ_per_mol": {"ωB97M-V": 522.2, "PBE0-D3(BJ)": 500.5, "r²SCAN-D4": 505.4, "ωB97M(2)": 514.1, "CCSD(T)": 509.1, "ωB97M-V in PySCF": 522.2}, "agreement": "The 6 values agree on its sign. They span 22 kJ/mol, or 4% of ωB97M-V's.", "its_parts_kJ_per_mol": {"ωB97M-V electronic energy": 530.7, "spin–orbit shift": -3.7, "PBE0-D3(BJ) zero-point energy": -7.4, "heating to 298 K": 2.6}, "PBE0-D3(BJ)_entropy_at_298_K_J_per_mol_K": 127, "ωB97M-V_Gibbs_energy_at_1_bar_kJ_per_mol": {"298 K": 484, "500 K": 458, "700 K": 432}, "D3(BJ)_dispersion's_part_of_PBE0's_value_kJ_per_mol": 3.9}, "the_broken_bond_in_PBE0-D3(BJ)": {"ligand": "Cl", "distances_Å": {"Al–Cl": 2.114}, "bond_order": 0.94, "relaxed_force_constant_N_per_m": 235, "ligand's_intrinsic_charge_e": -0.39, "ligand's_Bader_charge_e": -0.84, "electronic_energy_to_part_the_unrelaxed_fragments_kJ_per_mol": 513, "their_relaxation_afterwards_kJ_per_mol": {"the rest": -5, "the ligand": 0}}, "ceilings_on_the_rate": {"method": "A rough ceiling, as no path was searched: the equilibrium constant, times the rate at which the two products would rejoin if every collision of hard spheres 5 Å across did so, and at most kT/h. A barrier to rejoining, a change of spin or the need to line up makes the real rate lower, perhaps by powers of ten. It's the forward rate alone, in the high-pressure limit, so a small molecule at a reactor's pressure can be far slower, and a surface far faster. The rates aren't checked against measurements, and an error of 10 kJ/mol changes one 8-fold at 300 °C. The methods share their entropies, whose error can be tenfold too, and isn't in the spread.", "200 °C": {"log10_of_the_rate_per_s": {"ωB97M-V": -41.1, "PBE0-D3(BJ)": -38.7, "r²SCAN-D4": -39.2, "ωB97M(2)": -40.2, "CCSD(T)": -39.6}, "spread_across_methods_in_powers_of_ten": 2.4, "in_ωB97M-V": {"set_by": "the products' parting", "ΔH_kJ_per_mol": 523, "log10_of_the_prefactor_of_exp(−ΔH/RT)_per_s": 16.6}}, "300 °C": {"log10_of_the_rate_per_s": {"ωB97M-V": -31.0, "PBE0-D3(BJ)": -29.0, "r²SCAN-D4": -29.5, "ωB97M(2)": -30.3, "CCSD(T)": -29.8}, "spread_across_methods_in_powers_of_ten": 2.0, "in_ωB97M-V": {"set_by": "the products' parting", "ΔH_kJ_per_mol": 523, "log10_of_the_prefactor_of_exp(−ΔH/RT)_per_s": 16.6}}, "400 °C": {"log10_of_the_rate_per_s": {"ωB97M-V": -24.0, "PBE0-D3(BJ)": -22.3, "r²SCAN-D4": -22.7, "ωB97M(2)": -23.3, "CCSD(T)": -23.0}, "spread_across_methods_in_powers_of_ten": 1.7, "in_ωB97M-V": {"set_by": "the products' parting", "ΔH_kJ_per_mol": 523, "log10_of_the_prefactor_of_exp(−ΔH/RT)_per_s": 16.6}}}, "species": [{"species": "AlMe2Cl", "name": "chlorodimethylaluminium (DMAC)", "formula": "C2H6AlCl", "spin": "singlet", "starts_relaxed": {"by the learned potential": 16, "by DFT, until clearly higher": 1}, "in_PBE0-D3(BJ)": {"bonds_to_the_centre": [{"ligand": "Me", "count": 2, "distances_Å": {"Al–C": 1.941}, "bond_order": 0.83, "relaxed_force_constant_N_per_m": 238, "ligand's_intrinsic_charge_e": -0.37}, {"ligand": "Cl", "count": 1, "distances_Å": {"Al–Cl": 2.114}, "bond_order": 0.94, "relaxed_force_constant_N_per_m": 235, "ligand's_intrinsic_charge_e": -0.39}], "angles_degrees": {"C–Al–C": [128], "C–Al–Cl": [116]}, "centre's_charge_e": {"intrinsic": 1.14, "Bader": 2.31}, "dipole_moment_D": 2.12, "highest_filled_level_eV": -7.92, "orbital_gap_eV": 7.22, "zero_point_energy_kJ_per_mol": 189.9, "entropy_at_298_K_J_per_mol_K": 350, "strongest_harmonic_infrared_bands_[cm⁻¹,km/mol]": [[454, 36], [693, 64], [722, 99], [748, 165], [1220, 48]], "atoms_Å": "Al 0.000 0.000 0.000; C -1.931 0.052 -0.186; H -2.400 -0.671 0.487; H -2.225 -0.234 -1.200; H -2.353 1.036 0.026; C 1.180 1.457 0.505; H 0.649 2.398 0.658; H 1.944 1.617 -0.261; H 1.714 1.215 1.428; Cl 0.928 -1.859 -0.391"}}, {"species": "AlMe2", "name": "dimethylaluminium", "formula": "C2H6Al", "spin": "doublet", "⟨S²⟩_in_ωB97M-V": 0.751, "starts_relaxed": {"by the learned potential": 16, "by DFT, until clearly higher": 1}, "in_PBE0-D3(BJ)": {"bonds_to_the_centre": [{"ligand": "Me", "count": 2, "distances_Å": {"Al–C": 1.969}, "bond_order": 0.87, "relaxed_force_constant_N_per_m": 207, "ligand's_intrinsic_charge_e": -0.38}], "angles_degrees": {"C–Al–C": [118]}, "centre's_charge_e": {"intrinsic": 0.76, "Bader": 1.49}, "centre's_intrinsic_spin_population": 0.82, "dipole_moment_D": 0.43, "highest_filled_level_eV": -4.98, "orbital_gap_eV": 3.22, "zero_point_energy_kJ_per_mol": 182.5, "entropy_at_298_K_J_per_mol_K": 312, "strongest_harmonic_infrared_bands_[cm⁻¹,km/mol]": [[672, 60], [738, 74], [1185, 15], [3021, 20], [3096, 20]], "atoms_Å": "Al 0.000 0.000 0.000; C 1.318 0.238 1.444; H 0.907 0.658 2.362; H 1.767 -0.732 1.685; H 2.128 0.891 1.100; C 0.656 -0.666 -1.733; H 1.182 -1.616 -1.586; H -0.125 -0.820 -2.479; H 1.383 0.043 -2.143"}}, {"species": "Cl", "name": "chlorine atom", "formula": "Cl", "smiles": "[Cl]", "spin": "doublet", "⟨S²⟩_in_ωB97M-V": 0.752}], "run_times": ["search over shapes, conformers and spins, with the learned potential OrbMol-v2, 2 runs (9 to 10 atoms): 18 to 30 s each on 4 vCPUs (AMD EPYC).", "PBE0-D3(BJ) relaxations and vibrations, in our DFT code, 3 runs (1 to 10 atoms): 5 to 30 s each on 4 vCPUs (AMD EPYC, Intel Xeon).", "single points in four functionals, with PBE0's charges and bond orders, in our DFT code, 3 runs (1 to 10 atoms): 7 to 47 s each on 4 vCPUs (AMD EPYC, Intel Xeon).", "CCSD(T) in a triple-zeta basis, and MP2 in a quadruple-zeta one, in our DFT code, 2 runs (9 to 10 atoms): 15 to 18 s each on 8 vCPUs (AMD EPYC).", "CCSD(T) in a triple-zeta basis, and MP2 in a quadruple-zeta one, in our DFT code (1 atoms): 4 s on 4 vCPUs (AMD EPYC).", "PBE0-D3(BJ) single points of the two unrelaxed fragments, in our DFT code (9 atoms): 3 s on 4 vCPUs (AMD EPYC)."]}